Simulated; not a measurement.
{"formula": "SiTe", "space_group": "Cmc2_1", "property": "relaxed structure and formation energy", "method": {"name": "r²SCAN+rVV10", "program": "dft", "known_error": "On layered crystals in our tests, it missed measured formation enthalpies by 0.08 eV per atom and volumes by 1.9% on average. Its competing phases and elements may have used one too. Put on one zero, their energies agreed within 0.13 meV per atom in nine of ten, but about one magnetic run in fifty ended in another state."}, "notes": ["The values with spin–orbit coupling rest on a further run, with no atom moved. All the others leave it out.", "The hull is built from a list of measured and predicted phases of these elements, in the same method. Most of those were relaxed by a learned potential and then loosely by DFT, which in a few left the potential's cell as it was.", "The formation energy is relative to diamond Si and trigonal Te.", "Our list of phases has no other structure of this formula, so none was compared.", "Without spin–orbit coupling, a narrow gap in r²SCAN+rVV10 of a compound of Sb, Te, Hg or Tl can be too wide as well as too narrow."], "caution": "Some of these results are doubtful; see the notes after them.", "values": {"formation_energy_eV_per_atom": -0.022, "energy_above_hull_meV_per_atom": 58, "cohesive_energy_eV_per_atom": 3.68, "band_gap_eV": 0.66, "gap_is_direct": false, "least_direct_gap_eV": 0.73, "density_g_per_cm3": 4.51, "volume_Å3_per_atom": 28.66, "magnetic_order": "none", "formation_energy_with_spin_orbit_eV_per_atom": -0.017, "band_gap_with_spin_orbit_eV": 0.6, "least_direct_gap_with_spin_orbit_eV": 0.73, "dimensions_of_bonding": 2, "is_polar": true, "nearest_neighbours_Å": {"Si–Si": 2.37, "Si–Te": 2.54}, "neighbours": {"Si": "2 Si at 2.37 Å and 2 Te at 2.54 Å [2 more Te at 3.77 Å]", "Te": "2 Si at 2.54 Å (98° apart)"}, "lowest_mixture_of_other_formulas": [{"formula": "Si2Te3", "space_group": "P1", "share_of_atoms": 0.833, "formation_energy_eV_per_atom": -0.097, "structure_is_from": "our own calculations"}, {"formula": "Si", "share_of_atoms": 0.167}], "energy_above_that_mixture_meV_per_atom": 58}, "measured": ["Measured on SiTe (amorphous): optical gap 1.24 eV (mobility edge to mobility edge transition, pump-probe reflectivity)."], "structure": {"cell": {"a": 3.839, "b": 14.69, "c": 4.066}, "sites": [["Si", "4a", 0, 0.0414, 0], ["Te", "4a", 0, 0.3496, 0.3936]], "relaxed_in": "r²SCAN+rVV10", "before_relaxation": {"source": "a calculated one from the Alexandria database", "space_group": "P2_1", "cell": {"a": 3.851, "b": 4.108, "c": 8.587, "beta": 90.82}, "sites": [["Si", "2a", 0.0021, 0, 0.0703], ["Te", "2a", 0.4919, 0.3906, 0.7416]]}}, "notes_on_the_results": {"notes": ["DFT reaches this structure both by itself and after a learned potential has taken the relaxation's first steps. No distortion of lower symmetry was looked for, except any that an order of spins or orbitals brings, so the crystal may be unstable against one.", "With a gap as narrow as this crystal's, r²SCAN+rVV10 can put the wrong valley lowest, as it does in Ge.", "The crystal's relaxation began in space group P2_1 with 4 atoms in the primitive cell, and ended within 0.03 Å of the higher symmetry of space group Cmc2_1.", "The strongest bonds, judged by their lengths, form layers, and the shortest contact between those is Te–Te at 4.05 Å.", "No moments survive from a start with parallel spins.", "The band gap is indirect, from a point near k = (0, 0.78, 0.1) to the zone-boundary point k = (0.5, 0.5, 0). The least direct gap lies at the zone-boundary point k = (0.5, 0.5, 0). Here k is in the reciprocal axes of the conventional cell."]}, "run_times": {"relaxation_and_ground_state": ["The learned potential PET-MAD, first guess at the structure, which DFT may not use (4 atoms): 12 s on 4 vCPUs (AMD EPYC).", "r²SCAN+rVV10 single point, 3 runs (4 atoms): from 6 s (100 k-points) to 14 s (64 k-points, spin-polarised) on 4 vCPUs (Intel Xeon), summing to 33 s.", "r²SCAN+rVV10 relaxation, 4 runs (4 atoms): from 13 s (72 k-points, 2 steps) to 31 s (168 k-points, 6 steps) on 4 vCPUs, summing to 92 s.", "r²SCAN+rVV10 relaxation (4 atoms, 320 k-points, 4 steps): 9 s on 16 vCPUs (AMD EPYC).", "r²SCAN+rVV10 single point with band energies, 3 runs (4 atoms, 216 k-points): from 6 s (bands at 15 k-points) to 14 s (bands at 203 k-points) on 4 vCPUs, summing to 30 s.", "r²SCAN+rVV10+SOC single point with band energies (4 atoms, 100 k-points, bands at 11 k-points): 11 s on 4 vCPUs (Intel Xeon).", "Together these used 14 vCPU-minutes."]}}